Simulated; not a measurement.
{"title": "Zn dissolved in Ti₅Si₃", "series": ["Guests in Ti₅Si₃, between the sites", "Guests in Ti₅Si₃, on the Si site", "Guests in Ti₅Si₃, on the Ti site", "Zn in silicides, between the sites", "Zn in silicides, on a metal's site", "Zn in silicides, on a non-metal's site"], "method": "Plane-wave PAW DFT in our DFT code, in a neutral periodic cell of the ideal crystal, of fixed size, at 0 K, with no zero-point energy or spin–orbit coupling. The learned potential PET-OMat-S 1.0 proposed starting structures, and gives none of the values. r²SCAN relaxed them with quicker settings: a 2×2×2 k-mesh, a smearing of 0.2 eV, coarser grids, larger cores for a host's late metals, and plane waves that fade out around 390 eV. r²SCAN's energies are single points at those structures, on a 5×5×5 mesh (interpolated from a coarser one) with that cutoff at 390 eV and a search for lower electronic and magnetic states, and are extrapolated from a smearing of 0.1 eV to none. PBEsol, RPBE and optB86b-vdW gave single points on the coarse mesh, with spin only where r²SCAN has moments and with those structures stretched to each one's own lattice, and take r²SCAN's correction for the mesh.", "definitions": "A solution energy is that of putting one guest atom in the crystal, and is positive where that costs energy. The guest comes from hexagonal close-packed Zn. A removed host atom goes to a reservoir at either of two limits. Each is where the host meets that pure element (hexagonal close-packed Ti; diamond-cubic Si) or, if that comes first, where the other element's vacancies cost nothing. Each method has its own limits, which are named as in r²SCAN. These are outer bounds, which ignore antisites, the host's other compounds and any that the guest would form. A relaxation volume is by how much the defect would swell the crystal at a fixed shape (which the bulk modulus also assumes), from the cell's pressure. The strain energy is roughly what that swelling would take off the solution energy, and hasn't been taken off. A route's highest saddle includes the making of any vacancy, and so is its activation energy in equilibrium, along its easiest direction. Routes and sites that aren't listed aren't compared, and may be lower.", "known_errors": "These solution energies haven't been checked against measurements. Interstitials' barriers in compounds haven't been checked against measurements. In compounds, activation energies were on average 51% off the measured ones, and 9 of 10 were too high. That misses our mark for the values. In tests, a final mesh 1.6 times as dense moved 9 solution energies by 0.03 eV on average (0.9% of their size, and 0.06 eV at most). Cells of twice the size moved 15 solution energies by 0.05 eV on average (1.4% of their size, and 0.19 eV at most). VASP in our DFT code's place moved 9 solution energies by 0.01 eV on average (0.3% of their size, and 0.03 eV at most).", "host": {"name": "Ti₅Si₃", "structure": "Mn₅Si₃ type", "space_group": "P6_3/mcm (193)", "r²SCAN lattice constants, Å": [7.444, 7.444, 5.113], "r²SCAN bulk modulus, GPa": 148, "supercell": "144 sites, at least 12.89 Å from their images", "formation energy, eV per atom": {"r²SCAN": -0.81, "PBEsol": -0.84, "RPBE": -0.75, "optB86b-vdW": -0.78}, "r²SCAN chemical potentials, in eV from the pure elements'": {"Ti-rich": {"Ti": 0.0, "Si": -2.17}, "Si-rich": {"Ti": -1.3, "Si": 0.0}}}, "sites": {"on the Ti site": {"solution energy, eV": {"against pure Ti": {"r²SCAN": 1.83, "PBEsol": 1.76, "RPBE": 1.74, "optB86b-vdW": 1.77}, "Ti-rich": {"r²SCAN": 1.83, "PBEsol": 1.76, "RPBE": 1.74, "optB86b-vdW": 1.77}, "Si-rich": {"r²SCAN": 0.53, "PBEsol": 0.41, "RPBE": 0.54, "optB86b-vdW": 0.53}}, "agreement": "r²SCAN, PBEsol, RPBE and optB86b-vdW put its value against pure Ti from 1.74 to 1.83 eV, a spread of 5% of r²SCAN's value.", "in r²SCAN": {"guest's nearest atoms' distances, Å": {"Ti": [2.56, 2.56, 3.12, 3.12, 3.12, 3.12, 3.12, 3.12], "Si": [2.64, 2.64, 2.64, 2.64, 2.64, 2.64]}, "guest's moment, μB": 0.02, "relaxation volume, Å³": -1.8, "those distances in the perfect crystal, Å": {"Ti": [2.56, 2.56, 3.12, 3.12, 3.12, 3.12, 3.12, 3.12], "Si": [2.63, 2.63, 2.63, 2.63, 2.63, 2.63]}, "guest's distance from the site, Å": 0.0, "largest move of a host atom, Å": 0.03, "strain energy of the fixed cell, eV": 0.0, "atoms around the guest (x y z from it, Å)": "Ti 0.00 0.00 2.56; Ti 0.00 0.00 -2.56; Si -2.27 -0.38 1.30; Si 2.27 -0.38 -1.30; Si -1.46 -1.78 -1.30; Si 1.46 -1.78 1.30; Si -0.81 2.16 -1.30; Si 0.81 2.16 1.30; Ti -1.85 2.15 1.28; Ti 2.79 0.53 1.28; Ti 1.85 2.15 -1.28; Ti 0.94 -2.68 -1.28; Ti -2.79 0.53 -1.28; Ti -0.94 -2.69 1.28", "each Wyckoff site's energy over the lowest, with the quicker settings, eV": [["4d", 0.0], ["6g", 0.04]]}}, "on the Si site": {"solution energy, eV": {"against pure Si": {"r²SCAN": 1.83, "PBEsol": 1.98, "RPBE": 1.8, "optB86b-vdW": 1.82}, "Ti-rich": {"r²SCAN": -0.34, "PBEsol": -0.26, "RPBE": -0.2, "optB86b-vdW": -0.24}, "Si-rich": {"r²SCAN": 1.83, "PBEsol": 1.98, "RPBE": 1.8, "optB86b-vdW": 1.82}}, "agreement": "r²SCAN, PBEsol, RPBE and optB86b-vdW put its value against pure Si from 1.80 to 1.98 eV, a spread of 10% of r²SCAN's value.", "in r²SCAN": {"guest's nearest atoms' distances, Å": {"Ti": [2.59, 2.59, 2.65, 2.65, 2.65, 2.65, 2.71, 2.81, 2.81], "Si": [2.99, 2.99]}, "guest's moment, μB": 0.0, "relaxation volume, Å³": 2.2, "those distances in the perfect crystal, Å": {"Ti": [2.56, 2.56, 2.63, 2.63, 2.63, 2.63, 2.66, 2.77, 2.77], "Si": [3.02, 3.02]}, "guest's distance from the site, Å": 0.01, "largest move of a host atom, Å": 0.06, "strain energy of the fixed cell, eV": 0.0, "atoms around the guest (x y z from it, Å)": "Ti 2.41 -0.95 0.00; Ti -0.39 -2.56 0.00; Ti 1.47 1.78 1.29; Ti -2.28 -0.39 -1.29; Ti -2.28 -0.39 1.29; Ti 1.47 1.78 -1.29; Ti -1.35 2.35 0.00; Ti 0.54 -0.93 -2.59; Ti 0.54 -0.93 2.59; Si -0.80 1.38 -2.53; Si -0.80 1.38 2.53"}}, "added, as an interstitial": {"solution energy, eV": {"r²SCAN": 1.3, "PBEsol": 1.16, "RPBE": 1.29, "optB86b-vdW": 1.11}, "agreement": "r²SCAN, PBEsol, RPBE and optB86b-vdW put it from 1.11 to 1.30 eV, a spread of 15% of r²SCAN's value.", "in r²SCAN": {"form": "The guest lies off the sites, 2.26 Å from the nearest.", "guest's nearest atoms' distances, Å": {"Ti": [2.47, 2.47, 2.47, 2.47, 2.47, 2.47], "Si": [3.16, 3.16, 3.16, 3.16, 3.17, 3.17]}, "guest's moment, μB": -0.03, "relaxation volume, Å³": 14.2, "atoms around the guest (x y z from it, Å)": "Ti 1.01 -1.75 -1.42; Ti -1.01 1.75 1.42; Ti -1.01 -1.75 1.42; Ti -2.02 0.00 -1.42; Ti 1.01 1.75 -1.42; Ti 2.02 0.00 1.42; Si 2.90 0.00 -1.26; Si -2.90 0.00 1.26; Si -1.45 -2.51 -1.26; Si 1.45 2.51 1.26; Si 1.45 -2.52 1.26; Si -1.45 2.52 -1.26", "strain energy of the fixed cell, eV": 0.04}}}, "compared": {"Ti-rich": {"lowest of these sites": {"r²SCAN": "Si site", "PBEsol": "Si site", "RPBE": "Si site", "optB86b-vdW": "Si site"}, "each route's highest saddle over the guest on its lowest site, eV": {"as an interstitial": {"r²SCAN": 2.63, "PBEsol": 2.43, "RPBE": 2.52, "optB86b-vdW": 2.35}, "by Ti vacancies": {"r²SCAN": 7.39, "PBEsol": 7.33, "RPBE": 6.7, "optB86b-vdW": 7.04}}, "lowest of these routes": {"r²SCAN": "as an interstitial", "PBEsol": "as an interstitial", "RPBE": "as an interstitial", "optB86b-vdW": "as an interstitial"}}, "Si-rich": {"lowest of these sites": {"r²SCAN": "Ti site", "PBEsol": "Ti site", "RPBE": "Ti site", "optB86b-vdW": "Ti site"}, "each route's highest saddle over the guest on its lowest site, eV": {"as an interstitial": {"r²SCAN": 1.76, "PBEsol": 1.75, "RPBE": 1.78, "optB86b-vdW": 1.58}, "by Ti vacancies": {"r²SCAN": 3.92, "PBEsol": 3.97, "RPBE": 3.56, "optB86b-vdW": 3.79}}, "lowest of these routes": {"r²SCAN": "as an interstitial", "PBEsol": "as an interstitial", "RPBE": "as an interstitial", "optB86b-vdW": "as an interstitial"}}}, "run_times": ["r²SCAN relaxation of the perfect supercell, in our DFT code (144 atoms): 132 s on 16 vCPUs (AMD EPYC).", "r²SCAN single points at the full cutoff, on the fine mesh with a search for lower electronic states, and on the coarse mesh, in our DFT code, 7 runs (144 to 145 atoms): 1,047 to 6,141 s each on 32 vCPUs (AMD EPYC, AMD EPYC 9755, Intel Xeon).", "single points in PBEsol, RPBE, optB86b-vdW, in our DFT code, 4 runs (144 to 145 atoms): 230 to 9,020 s each on 8 vCPUs (AMD EPYC, Intel Xeon).", "relaxations of a reference crystal or molecule in each functional, in our DFT code, 8 runs (2 to 16 atoms): 5 to 34 s each on 8 vCPUs (AMD EPYC).", "a search for single sites' forms with the learned potential PET-OMat-S 1.0, which only proposes structures, 2 runs (144 atoms): 32 to 97 s each on 4 vCPUs (AMD EPYC).", "r²SCAN relaxations of one site, in our DFT code, 2 runs (144 atoms): 146 to 282 s each on 8 vCPUs (AMD EPYC).", "a search for forms and paths with the learned potential PET-OMat-S 1.0, which only proposes structures (145 atoms): 755 s on 8 vCPUs (Intel Xeon).", "a stretch of the search for the lowest path, which is many r²SCAN relaxations and elastic bands, in our DFT code, 2 runs (145 atoms): 1,919 to 2,865 s each on 16 vCPUs (Intel Xeon)."]}